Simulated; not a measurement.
{"formula": "Ni3Mn(PO4)4", "space_group": "Pm", "property": "band gap", "method": {"name": "HSE06, without phonons or spin–orbit coupling", "program": "dft", "known_error": "In our tests on 44 magnetic insulators of 3d metals, HSE06 missed the measured gap, mostly an edge of absorption, by 0.7 eV on average, and was usually too wide."}, "notes": ["Those differ slightly, which adds to the error of any difference between the runs, and can by itself fail a check.", "The least direct gap is taken within one spin.", "HSE06 can hold up moments and open a false gap in a compound that is really a metal, as many with one d electron or a mixed valence are.", "Coordinates of k are in the reciprocal axes of the conventional cell.", "The remaining notes are on the crystal's structure and ground state.", "r²SCAN+U can choose the wrong magnetic order, or give one to a crystal that really has none."], "caution": "The crystal's structure or ground state is in some doubt; see the notes after the results.", "values": {"band_gap_eV": 0.66, "gap_type": "indirect", "valence_top_at": "zone-boundary point k = (0, 0, 0.5)", "conduction_bottom_at": "zone-boundary point k = (0.5, 0, 0)", "least_direct_gap_eV": 0.73, "least_direct_gap_at": "zone-boundary point k = (0, 0, 0.5)", "sizes_of_the_largest_moments_within_atomic_spheres_μB": {"Mn": 2.72, "Ni": 1.66, "O": 0.1}}, "structure": {"cell": {"a": 4.68, "b": 5.637, "c": 9.623, "beta": 89.89}, "sites": [["Ni", "1a", 0, 0, 0], ["Ni", "1a", 0.3789, 0, 0.5065], ["Ni", "1b", 0.5024, 0.5, 0.0453], ["Mn", "1b", 0.8867, 0.5, 0.5491], ["P", "1a", 0.5508, 0, 0.1817], ["P", "1a", 0.8391, 0, 0.6909], ["P", "1b", 0.0516, 0.5, 0.8646], ["P", "1b", 0.3191, 0.5, 0.3659], ["O", "1a", 0.1572, 0, 0.6743], ["O", "1a", 0.2279, 0, 0.1612], ["O", "1a", 0.6026, 0, 0.3364], ["O", "1a", 0.7539, 0, 0.8431], ["O", "1b", 0.1155, 0.5, 0.7069], ["O", "1b", 0.2688, 0.5, 0.2119], ["O", "1b", 0.6375, 0.5, 0.3968], ["O", "1b", 0.7302, 0.5, 0.881], ["O", "2c", 0.1546, 0.294, 0.4431], ["O", "2c", 0.2055, 0.2886, 0.9367], ["O", "2c", 0.6902, 0.215, 0.6127], ["O", "2c", 0.7069, 0.2107, 0.1079]], "relaxed_in": "r²SCAN+U (U = 2.4 eV on Ni and 1.7 eV on Mn)", "starting_structure": "a calculated one from the Alexandria database"}, "ground_state": {"method": "r²SCAN+U", "program": "dft", "energy_above_hull_meV_per_atom": 101, "band_gap_eV": 0.0, "magnetic_order": "ferromagnetic"}, "notes_on_the_results": {"notes": ["Both edges belong to the majority spin.", "The structure was relaxed as a metal's, since r²SCAN+U leaves it no gap.", "The remaining notes are on the crystal's structure and ground state.", "The crystal comes out as a metal with its U, which suits insulators: a U favours moments, and an order of charges or orbitals that would open a gap can be missed."]}, "run_times": {"this_property": ["HSE06 single point with band energies, 2 runs (24 atoms, 64 k-points, bands at 5 k-points, spin-polarised): 3.9 to 4.6 min each on 16 vCPUs (AMD EPYC).", "PBEsol+U single point, 2 runs (24 atoms, 12 k-points, spin-polarised): 14 to 15 s each on 4 vCPUs (AMD EPYC).", "PBEsol+U search for the lowest filling of the orbitals (24 atoms, 12 k-points, spin-polarised, light settings): 43 s on 4 vCPUs (AMD EPYC).", "HSE06 single point with band energies (24 atoms, 64 k-points, bands at 5 k-points, spin-polarised): 16 min on 16 vCPUs (AMD EPYC).", "Together these used 6.6 vCPU-hours."]}}